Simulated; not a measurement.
{"formula": "Se2S", "space_group": "P2_1", "property": "lattice thermal conductivity", "of": {"temperature_K": 600}, "method": {"name": "the phonons' Boltzmann equation with three-phonon, four-phonon and isotope scattering, and wave-like tunnelling between branches, on forces from r²SCAN+rVV10", "program": "The DFT code, phono3py 4.13 and FourPhonon 1.3, with our own scripts for the force constants", "known_error": "In our tests near 300 K, some in PBEsol, crystals that were too anharmonic for this method or had imaginary modes came out at 0.3 to 4 times the measured value."}, "notes": ["Se and S are ordered here on sites with like surroundings, over which a real sample may mix them at random. The conductivity is the ordered model's. Scattering by disorder is left out, so the disordered alloy's may be several times lower, above all where it mixes unlike masses.", "An element's sites are numbered in the order in which the structure lists them.", "Wavevectors q are in the reciprocal axes of the conventional cell.", "The remaining notes are on the crystal's structure and ground state.", "The gap in r²SCAN+rVV10 is typically 20 to 30% too narrow, by our tests."], "caution": "Some of these results are doubtful; see the notes after them.", "values": {"conductivity_W_per_m_K": null}, "structure": {"cell": {"a": 4.089, "b": 8.247, "c": 4.764, "beta": 89.32}, "sites": [["Se", "2a", -0.0172, 0, 0.4269], ["Se", "2a", 0.3748, 0.6044, 0.2187], ["S", "2a", -0.0367, 0.197, 0.1092]], "relaxed_in": "r²SCAN+rVV10", "starting_structure": "a calculated one from the Alexandria database"}, "ground_state": {"method": "r²SCAN+rVV10", "program": "dft", "energy_above_hull_meV_per_atom": 41, "magnetic_order": "none"}, "notes_on_the_results": {"notes": ["The conductivity isn't settled, since at 600 K the calculated widths of its phonons are on average 8.7% of their frequencies, and we trust this perturbation theory only up to 8%. Without four-phonon scattering, whose calculated rates are unsure once they are so high, the mean width would be 4.5%. The fitted force constants give no imaginary phonon.", "The solution itself came to 0.73 W/(m K), as a mean over directions. That and the figures below may be far off, and count as no values. In our tests, crystals that were too anharmonic mostly came out at 0.4 to 0.9 times their measured conductivities, but CuI at 4 times. The force constants were fitted to the forces in 244 randomly displaced supercells, with Born charges found by perturbation theory with r²SCAN.", "By direction, the solution came to 0.40 W/(m K) along a, 0.27 along b and 1.52 along c. The lowest isn't settled, since much of it is tunnelling between modes, which this method overestimates across weakly bound layers or chains. The middle principal value, 0.40, may be too high, since 22% of it is tunnelling between modes, which this method overestimates across weakly bound chains or molecules.", "The heat capacity is 1.52 MJ/(m³ K). In displacements as large as classical thermal motion's, the cubic forces are 27% of the harmonic ones. The strongest bonds set that figure, which says little of a loosely held atom. Over all the modes, most of which carry little heat, the phonons' widths are on average 8.7% of their frequencies, and would be 4.5% without four-phonon scattering. Four-phonon collisions make 29% of the scattering of those that carry the heat.", "Half of the heat is carried by phonons below 44 cm⁻¹, and nine tenths below 102, in a spectrum that reaches 354 and whose widest gap runs from 233 to 313. Half is carried by free paths of over 4.1 nm, in modes that hold 2.8% of the heat capacity. Half is carried by phonons that are faster than 1.6 km/s, and half by those that live longer than 2.2 ps. These medians follow whichever modes still carry the heat, so more scattering can raise them.", "By frequency, in steps of 20 cm⁻¹ from zero, the shares of the heat are 15, 30, 27, 11, 6, 3 and 3%, with 4% above 140. By branch, counted from the lowest at each wavevector, the first 6 carry 16, 14, 21, 14, 14 and 7%, and the other 12 together 15%.", "These are the 8 modes with the largest shares of the heat on this mesh of 1,989 wavevectors, each with its number of equivalent wavevectors, its frequency, speed and lifetime, and their joint share: branch 3 at q = (0, 1/9, 1/13), ×4, 27 cm⁻¹, 4.4 km/s, 8.8 ps, 2.6%; branch 3 at q = (0, 0, 1/13), ×2, 26 cm⁻¹, 4.7 km/s, 9.8 ps, 2.1%; branch 3 at q = (1/17, 1/9, −1/13), ×4, 28 cm⁻¹, 3.8 km/s, 5.4 ps, 1.1%; branch 4 at q = (0, 1/9, 2/13), ×4, 50 cm⁻¹, 4.0 km/s, 5.6 ps, 1.1%; branch 3 at q = (1/17, 0, 0), ×2, 10 cm⁻¹, 1.9 km/s, 31 ps, 1.0%; branch 1 at q = (0, 1/9, 0), ×2, 2 cm⁻¹, 2.2 km/s, 24 ps, 0.9%; branch 3 at q = (1/17, 1/9, 1/13), ×4, 29 cm⁻¹, 3.8 km/s, 4.6 ps, 0.9%; branch 3 at q = (1/17, 0, −1/13), ×2, 28 cm⁻¹, 4.1 km/s, 5.8 ps, 0.8%. The modes nearest Γ also stand for the longer waves that the mesh misses, so their shares, and those of the lowest frequencies, depend on the mesh. The four-phonon rates are sampled at random, so the lifetime and share of a mode that is scattered mostly that way can be far off.", "It would be 52% higher without four-phonon scattering, the same with one isotope of each element, and 7% lower by relaxation times, which treat every collision as resisting the flow. Tunnelling between modes gives 18% of it, or 0.13 W/(m K), which is left out of the shares of the heat above. Our own correction for the longest sound waves, which phono3py's mesh samples poorly, gives 6% of the conductivity. In grains of 100 nm, whose walls scatter every phonon, it is 0.68 W/(m K), or 93% as much. Of the heat in those grains, tunnelling aside, half is carried below 47 cm⁻¹ and nine tenths below 103, and the lowest three branches carry 48%. Tunnelling isn't calculated again for the mean values without four-phonon scattering, with one isotope of each element and in grains, but is held at 0.13 W/(m K).", "By the fitted force constants, the lowest optical mode at Γ is 28 cm⁻¹, moving the atoms mostly along a, with 82% of its kinetic energy on Se (42% on Se1 and 41% on Se2) and 18% on S; and the lowest mode of the waves that double the cell, at q = (0, 1/2, 0), is 17 cm⁻¹, moving the atoms mostly along a, with 83% of its kinetic energy on Se (43% on Se2 and 40% on Se1) and 17% on S. Under 40 cm⁻¹ the fit can be off by tens of cm⁻¹, and can hide a weak instability.", "At 600 K its phonons are strongly damped. Heat then also shifts their frequencies, which is left out, and can change the value by a third or more.", "A separate calculation of its harmonic spectrum, by frozen waves, found no imaginary mode at its own wavevectors.", "The remaining notes are on the crystal's structure and ground state.", "Another structure of this formula, one built by analogy with a form of TeSe₂, in space group C2, lies 6 meV per atom below the crystal."]}, "run_times": {"this_property": ["Drawing of randomly displaced supercells: 2 s on 4 vCPUs (Intel Xeon).", "r²SCAN+rVV10 single point, 98 runs: from 7 s (30 atoms, 2×2×2 k-mesh) to 27 s (30 atoms, 3×3×3 k-mesh) on 16 vCPUs (AMD EPYC), summing to 19 min.", "r²SCAN+rVV10 single point, 150 runs: from 11 s (18 atoms, 12 k-points) to 28 s (24 atoms, 12 k-points) on 4 vCPUs (AMD EPYC), summing to 46 min.", "r²SCAN DFPT permittivity and Born charges with their ground state (6 atoms, 108 k-points, further k-points of its own for the field's response): 41 s on 16 vCPUs (AMD EPYC).", "phono3py and FourPhonon, phonon Boltzmann transport with three-phonon scattering and randomly sampled four-phonon processes, after a fit of force constants to given forces (6 atoms, 1,989 three-phonon q-points): 6.3 min on 16 vCPUs (AMD EPYC).", "Together these used 9.9 vCPU-hours."]}}